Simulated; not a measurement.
{"formula": "CrGeVO6", "space_group": "P4_2nm", "property": "band gap and magnetic moments under pressure", "method": {"name": "r²SCAN+U (U = 1 eV on Cr and 1 eV on V), from cells of slightly less and more volume with the shape and atoms relaxed, at 0 K", "program": "dft", "known_error": "In our tests of r²SCAN on nine mostly stiff crystals without moments, the gap's dE/d ln V was on average 1.0 eV from the measured one and its dE/dP 7 meV per GPa, though a soft crystal's error per GPa can be many times that, and those tests say nothing of a magnet's slopes."}, "notes": ["The remaining notes are on the crystal's structure and ground state.", "In our tests on oxides, the gap in r²SCAN with a U missed measured ones by 0.5 eV on average, and was about as often too wide as too narrow.", "r²SCAN+U can choose the wrong magnetic order, or give one to a crystal that really has none."], "structure": {"cell": {"a": 4.488, "c": 8.626}, "sites": [["Cr", "2a", 0, 0, 0], ["Ge", "2a", 0, 0, 0.3323], ["V", "2a", 0, 0, 0.672], ["O", "4c", 0.1883, 0.1883, 0.4992], ["O", "4c", 0.1975, 0.1975, 0.1714], ["O", "4c", 0.1994, 0.1994, 0.8222]], "relaxed_in": "r²SCAN+U (U = 1 eV on Cr and 1 eV on V)", "starting_structure": "a calculated one from the Alexandria database"}, "values": {"gap_slope_with_pressure_meV_per_GPa": -9.8, "gap_slope_with_log_volume_eV": 2.25, "least_direct_gap_slope_with_log_volume_eV": 2.25, "log_moment_slope_with_log_volume": 0.29, "hydrostatic_bulk_modulus_GPa": 229}, "ground_state": {"method": "r²SCAN+U", "program": "dft", "energy_above_hull_meV_per_atom": 58, "band_gap_eV": 0.96, "magnetic_order": "antiferromagnetic"}, "notes_on_the_results": {"notes": ["With 2% less and more volume (steps of 0.02 in ln V), and the shape and atoms relaxed, in the same magnetic order, the pressure changes by +4.83 and −4.31 GPa, which is a bulk modulus of 229 GPa. Each 1% of volume changes a by 0.40% and c by 0.21%.", "The r²SCAN+U gap changes by −45 meV when squeezed and by +45 meV when stretched, so dE/d ln V is 2.25 eV and dE/dP is −9.8 meV per GPa.", "The gap stays direct, so the least direct gap has nearly the same slope.", "The integral of the spin density's size, which is 0.35 μB per atom, changes by −0.56% when squeezed and by +0.59% when stretched, so d ln m/d ln V is 0.29."]}, "run_times": {"this_property": ["r²SCAN+U relaxation in a fixed cell, 5 runs (36 atoms, 147 k-points, spin-polarised): from 47 s (4 steps) to 67 s (5 steps) on 16 vCPUs (AMD EPYC), summing to 4.7 min.", "r²SCAN+U single point with band energies, 3 runs (36 atoms, 147 k-points, bands at 31 k-points, spin-polarised): 39 to 50 s each on 16 vCPUs (AMD EPYC), summing to 2.2 min.", "Together these used 1.8 vCPU-hours."]}}